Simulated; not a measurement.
{"property": "formation energy and charge levels of a defect in a 2D semiconductor or insulator", "host": "monolayer SnS₂ (1T)", "formula": "SnS2", "defect": "an interstitial of Pt inside the layer", "symbol": "Pt_i", "series": ["Interstitials in monolayer SnS₂, with what is put in changing", "Monolayers with Pt as an interstitial, with the host changing"], "method": "Plane-wave PAW DFT in our DFT code, on a free-standing monolayer that repeats only in its plane, with no symmetry and no vibrations. r²SCAN+rVV10 made 62 rough relaxations in a cell of 36 sites at one k-point, from different sites, remade bonds, random moves and net spins, and from the lowest neutral shapes among 120 relaxations in a learned potential. The search had no starts from the learned potential PET-MAD. In 3,051 other cases its starts gave a neutral form over 0.1 eV (4% of a typical gap) below the other first starts' in 1.0%, and such a form of another defect in 2.4%. That test covered only neutral states. r²SCAN+rVV10 relaxed the lowest few at each charge in the main cell of 108 sites at Γ, and HSE06, which has no dispersion here, relaxed the lowest few of those, and each charge's shape at the next. r²SCAN+rVV10 also tried HSE06's lowest. rev-vdW-DF2 relaxed only r²SCAN+rVV10's lowest, or failing that HSE06's. Each of these three functionals has its own lattice, which is held. Forces were brought under 0.025 eV/Å. The charges from −2 to +2 were tried. The screened hybrid is a single point on HSE06's structure. It is r²SCAN with a share of exact exchange that follows the sheet's calculated screening, from 13% at short range to 100% at long range. Spin–orbit coupling is only in the values that name it, which are single points with any moment along the normal. Each listed charge's lowest state in the main cell was tested by our DFT code's search for lower electronic states. A charged cell is corrected to a lone defect by our own form of the dielectric-slab correction (after Komsa and others, Phys. Rev. X 4, 031044), with r²SCAN+rVV10's static polarisabilities and the far atoms' potentials.", "lab_check_and_known_error": "This kind missed its lab check for levels, sites and ionisation energies, and passed it for the type of doping. The levels were measured by tunnelling in Mo and W dichalcogenides on substrates, while these sheets are free, and are themselves uncertain by 0.1 to 0.35 eV. With spin–orbit shifts added, HSE06's one-electron levels missed 21 measured depths by 0.30 eV on average (14% of the gap, against a mark of 10%), mostly by being shallower, and ordered 87% of clearly different pairs rightly. Its charge transition levels missed 12 by 0.29 eV (15%), the screened hybrid's by 0.27 (14%), and both ordered only 55% rightly. HSE06 had the measured type of doping in 24 of 26 cases, and the site, shape or spin in 10 of 14, some of them measured on thicker crystals, and two hosts' ionisation energies missed by 3% on average. Before doubtful measurements were set aside those were 25 of 29, 10 of 15 and, for three hosts, 6%. No formation energy was checked against a measurement. In r²SCAN+rVV10, and mostly in Mo and W dichalcogenides, a cell about twice as large moved formation energies and levels by 0.02 eV on average (under 1% of the mean energy or gap), though a shallow carrier's can move by 0.2. In that functional VASP repeated 49 formation energies to 0.02 eV on average (0.7% of their mean size), and 99 levels to under 0.01 eV (0.3% of the gap). In 59 cases from across this kind, a search with three times the starts found an HSE06 state that was over 0.1 eV lower (4% of a typical gap) at 10 of 195 charges, by up to 0.85 eV, though at none in a Mo or W dichalcogenide.", "definitions": "A defect counts as named while its guests stay near their sites and no other atom leaves its own by most of a bond. Other defects of the same atoms, such as swaps, weren't searched in full. Charge transition levels are thermodynamic, between the lowest shapes and spins found at each charge, and include the weakly screened energy of charging a sheet in vacuum. Of the band gaps, only the screened hybrid's and G₀W₀'s have that energy too, so a level just beyond another method's edge (a negative depth) can be inside a free sheet's gap. The screened hybrid's depths can be a few tenths of an eV too large, as its gap is mostly wider than G₀W₀'s and lacks spin–orbit coupling. A substrate or a dielectric would narrow the gap, and make donors and acceptors shallower. A carrier spreads over the cell if its mean weight on the outer half of the atoms is over 60% of that on all. A charge that is only such a carrier isn't counted, and a method that doesn't hold a charge has no value for its levels. A defect that is positive at mid-gap acts as a donor, and one that is negative as an acceptor, while a neutral one may still be a deep trap. There two charges are given where a level lies within 0.1 eV, and a neutral defect's spread carrier counts as given up. The screening length is 2π times the in-plane polarisability. One-electron levels are Kohn–Sham eigenvalues above that method's valence band, aligned by the far atoms with no charge correction. They're among the ten bands on either side of the last filled one, less those that spread over the cell. Without spin or spin–orbit coupling each holds two electrons. HSE06's solid reservoirs have r²SCAN+rVV10's cells, which are scaled to its own minimum unless they hold layers, chains or molecules. In a limit that is rich in one of the host's elements, the monolayer sets the other's, and no further compound is considered. A method in which the monolayer is unstable against its elements has no such limits. Heights count from the bent sheet, and nearest atoms are in Å from the defect's middle, with z along the normal. Moments are Hirshfeld's. A small v is a vacancy.", "notes": ["HSE06 suits metals poorly, so its formation energies that rest on metallic Pt are less sure, though the levels don't rest on that. In HSE06, r²SCAN+rVV10 and rev-vdW-DF2 that metal has a cohesion of about 4.9, 6.1 and 5.9 eV an atom.", "In HSE06 and r²SCAN+rVV10 neutral Pt_i is metastable, since the same atoms are lower as another defect, which is described at the end. No barrier between them was calculated, and no other neutral value is of that form.", "At the charge +2 the atoms ended in HSE06 as another defect than when neutral, or didn't settle, so the levels and the stable charges leave it out.", "At the charge -1, r²SCAN+rVV10 didn't hold a further electron at the defect.", "At the charge -2, r²SCAN+rVV10 didn't hold a further electron at the defect."], "host_values": {"lattice_constants_Å": {"HSE06": [3.66], "r²SCAN+rVV10": [3.655], "rev-vdW-DF2": [3.683]}, "bonds_in_HSE06_Å": {"Sn–S": [2.56]}, "band_gap_eV": {"HSE06": 2.52, "screened hybrid": 3.58, "r²SCAN+rVV10": 1.95, "rev-vdW-DF2": 1.48, "r²SCAN+rVV10 with spin–orbit coupling": 1.96, "G₀W₀ from r²SCAN, on HSE06's structure": 3.38}, "valence_band_from_the_vacuum_eV": {"HSE06": -7.44, "screened hybrid": -8.03, "r²SCAN+rVV10": -7.11, "rev-vdW-DF2": -6.95, "r²SCAN+rVV10 with spin–orbit coupling": -7.11}, "static_screening_length_in_r²SCAN+rVV10_Å": 46.2, "carriers_trapped_by_the_perfect_sheet": {"about": "In the same cells and methods, the sheet with no defect was searched for a pair of holes or of electrons that traps itself, from joined atoms and broken bonds, and in HSE06 for a single carrier, from a few distortions. A positive depth means that they are lower trapped than in the band, and a negative one that the state is metastable. No barrier to trapping was calculated, and none of this was checked against a measurement.", "states": [{"carriers": "two holes", "structure_in_HSE06": "Of the host's atoms, these have drawn together: S–S from 3.66 to 2.11 Å. Of the host's atoms, these have drawn apart: S–Sn from 2.56 to 3.73 Å and S–Sn from 2.56 to 3.74 Å. The sheet bends by 0.2 Å across the cell.", "transition": "(+2/0)", "above_the_valence_band_eV": {"HSE06": 0.08, "screened hybrid": 0.51, "r²SCAN+rVV10": -0.37}}]}, "formation_energy_eV_per_formula_unit": {"HSE06": -1.36, "r²SCAN+rVV10": -1.38, "rev-vdW-DF2": -1.11}}, "formation_energy_when_neutral_eV": {"caution": "Some of these results are doubtful; see the notes after them.", "from fcc Pt": {"HSE06": 1.56, "r²SCAN+rVV10": 2.02, "rev-vdW-DF2": 1.64}, "notes_on_the_results": {"caution": ["At the charge 0 the same atoms were 0.9 eV lower as another defect, in HSE06, which isn't counted."]}}, "energy_released_as_the_free_neutral_atom_joins_the_sheet_eV": {"HSE06": 3.29, "r²SCAN+rVV10": 4.09, "rev-vdW-DF2": 4.26}, "charge_with_the_Fermi_level_at_mid_gap": {"HSE06": "0", "screened hybrid": "0", "r²SCAN+rVV10": "0", "rev-vdW-DF2": "0"}, "charges_stable_within_the_gap": {"HSE06": [1, 0], "screened hybrid": [1, 0]}, "charge_transition_levels": [{"transition": "(+1/0)", "caution": "Some of these results are doubtful; see the notes after them.", "from_the_vacuum_eV": {"HSE06": -6.66, "screened hybrid": -6.68, "r²SCAN+rVV10": -6.61, "rev-vdW-DF2": -6.67, "r²SCAN+rVV10 with spin–orbit coupling": -6.6}, "above_the_valence_band_eV": {"HSE06": 0.79, "screened hybrid": 1.35, "r²SCAN+rVV10": 0.5, "rev-vdW-DF2": 0.27, "r²SCAN+rVV10 with spin–orbit coupling": 0.51}, "below_the_conduction_band_eV": {"HSE06": 1.74, "screened hybrid": 2.24, "r²SCAN+rVV10": 1.45, "rev-vdW-DF2": 1.21, "r²SCAN+rVV10 with spin–orbit coupling": 1.45}, "notes_on_the_results": {"caution": ["At the charge +1 the same atoms were 1.2 eV lower as another defect, in HSE06, which isn't counted. At the charge 0 the same atoms were 0.9 eV lower as another defect, in HSE06, which isn't counted."]}}], "agreement_of_the_methods": "HSE06, r²SCAN+rVV10 and rev-vdW-DF2 agree on the sign of the formation energy from the elements, and span 0.46 eV, or 23% of the largest. HSE06, screened hybrid, r²SCAN+rVV10 and rev-vdW-DF2 agree on its charge at mid-gap. From the vacuum, the 4 functionals' (+1/0) levels span 0.07 eV, or 3% of HSE06's gap.", "states": [{"charge": 1, "method": "HSE06", "net_spin_μB": 1, "structure": "One Pt lies 0.28 Å from the sheet's middle plane, in line with a site of S on the sheet's far side along the normal, with 4 S at 2.30, 2.46 (×2) and 2.72 Å and 3 Sn at 2.54 and 2.61 (×2) Å. Of the host's atoms, these have drawn apart: S–Sn from 2.56 to 3.42 Å, S–Sn from 2.56 to 3.43 Å and S–Sn from 2.56 to 3.54 Å (×2). The sheet bends by 0.3 Å across the cell.", "largest_moments_μB": ["S 0.61", "Pt 0.20"], "Bader_charges_e": ["Pt -0.30"], "one_electron_levels_in_the_gap_eV": {"HSE06": ["0.02: up, filled, 83% on S, 9% on Pt, 8% on Sn", "0.18: up, filled, 76% on S, 17% on Pt, 7% on Sn", "0.31: up, filled, 78% on S, 14% on Pt, 8% on Sn", "0.10 (×2): down, filled, 84% on S, 10% on Pt, 7% on Sn", "0.23: down, filled, 74% on S, 18% on Pt, 8% on Sn", "1.75: down, empty, 76% on S, 16% on Pt, 8% on Sn"], "r²SCAN+rVV10 with spin–orbit coupling": ["0.04 (×2): filled", "0.12: filled", "0.19 (×2): filled", "0.38: filled", "1.10: empty"]}, "charge_correction_eV": 0.61, "nearest_atoms": ["Pt 0.00 0.00 -0.14", "S -0.14 -0.08 2.16", "S 1.61 -1.28 -1.49", "S -0.30 2.03 -1.50", "Sn 1.91 1.11 1.11", "Sn -0.20 -2.60 -0.15", "Sn -2.35 1.12 -0.17", "S -2.03 -1.18 -1.52", "S 3.26 1.88 -0.94"]}, {"charge": 0, "method": "HSE06", "net_spin_μB": 0, "structure": "One Pt lies 0.58 Å from the sheet's middle plane, in line with a site of S on the sheet's far side along the normal, with 4 S at 2.44, 2.50 and 2.52 (×2) Å and 3 Sn at 2.54 (×2) and 2.58 Å. Of the host's atoms, these have drawn apart: S–Sn from 2.56 to 3.21 Å (×2), S–Sn from 2.56 to 3.32 Å (×2) and S–Sn from 2.56 to 3.43 Å. The sheet bends by 0.2 Å across the cell.", "Bader_charges_e": ["Pt -0.31"], "one_electron_levels_in_the_gap_eV": {"HSE06": ["0.05: filled, 85% on S, 8% on Sn, 7% on Pt", "0.24: filled, 81% on S, 10% on Pt, 9% on Sn", "0.42: filled, 76% on S, 16% on Pt, 8% on Sn", "0.63: filled, 74% on S, 16% on Pt, 10% on Sn", "0.68: filled, 84% on S, 9% on Pt, 7% on Sn"], "r²SCAN+rVV10 with spin–orbit coupling": ["0.04 (×2): filled", "0.23 (×2): filled", "0.40 (×2): filled", "0.62 (×2): filled", "0.76 (×2): filled"]}, "nearest_atoms": ["Pt 0.00 0.00 -0.45", "S 0.00 2.18 -1.55", "S 0.01 -0.01 2.05", "S -1.83 -1.27 -1.62", "S 1.84 -1.27 -1.61", "Sn -1.98 1.08 0.72", "Sn 1.98 1.08 0.72", "Sn 0.00 -2.57 -0.23"]}], "the_same_neutral_atoms_as_another_defect": {"lower_by_eV": {"HSE06": 0.88, "r²SCAN+rVV10": 0.92}, "method": "HSE06", "net_spin_μB": 0, "structure": "One Pt lies 0.20 Å beyond the sheet's outer plane of atoms, in line with a site of Sn along the normal, with 3 S at 2.32 Å and 1 Sn at 2.48 Å. Of the host's atoms, these have drawn apart: S–Sn from 2.56 to 3.36 Å (×3)."}, "run_times": ["r²SCAN+rVV10 single point in our DFT code (36 atoms): 12 s on 4 vCPUs (AMD EPYC).", "r²SCAN+rVV10 rough relaxations of the search, up to eight in turn, in our DFT code, 15 runs (37 atoms): 35 to 1,279 s each on 4 vCPUs (AMD EPYC 9755).", "relaxations with a learned potential, and not DFT (37 atoms): 7 s on one shared H100.", "r²SCAN+rVV10 single point in our DFT code, 5 runs (108 to 109 atoms): 35 to 192 s each on 16 vCPUs (AMD EPYC, AMD EPYC 9755).", "r²SCAN+rVV10 relaxation in our DFT code, 7 runs (109 atoms): 172 to 543 s each on 16 vCPUs (AMD EPYC 9755).", "HSE06 single point in our DFT code (108 atoms): 14 s on one H100.", "HSE06 relaxation in our DFT code, 9 runs (109 atoms): 13 to 27 s each on one H100.", "r²SCAN+rVV10 search for a lower electronic state in our DFT code, 4 runs (109 atoms): 323 to 406 s each on 16 vCPUs (AMD EPYC 9755, Intel Xeon 6975P-C).", "HSE06 search for a lower electronic state in our DFT code, 4 runs (109 atoms): 32 to 46 s each on one H100.", "screened hybrid single point in our DFT code (108 atoms): 28 s on one H200.", "screened hybrid single point with a search for a lower electronic state in our DFT code, 3 runs (109 atoms): 55 to 130 s each on one H100.", "rev-vdW-DF2 single point in our DFT code (108 atoms): 23 s on 16 vCPUs (AMD EPYC).", "rev-vdW-DF2 relaxation with a search for a lower electronic state in our DFT code, 3 runs (109 atoms): 145 to 372 s each on 16 vCPUs (AMD EPYC 9755).", "r²SCAN+rVV10 spin–orbit single point in our DFT code (108 atoms): 14 s on one H200.", "r²SCAN+rVV10 spin–orbit single point with a search for a lower electronic state in our DFT code, 3 runs (109 atoms): 35 to 80 s each on one H100."]}